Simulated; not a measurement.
{"formula": "Ca2Ru2Si2C", "space_group": "C2/m", "property": "plasma frequency and Fermi velocity", "method": {"name": "r²SCAN", "program": "The DFT code and BoltzTraP2 26.3.1", "known_error": "In our tests on 28 metals, its plasma frequencies missed the measured ones by 13% in the median and were mostly too high, most of all in the magnets Fe and FeSn, at 1.7 and 2.6 times the measured."}, "notes": ["BoltzTraP2 interpolated the bands from 1224 irreducible k-points. The sums over the Fermi surface are at 300 K, without spin–orbit coupling. The plasma frequency is Drude's, unscreened. All electrons are taken to have one mean free path λ, which isn't calculated. Correlations that make electrons heavier are left out."], "structure": {"cell": {"a": 10.929, "b": 4.084, "c": 7.118, "beta": 130.2}, "sites": [["Ca", "4i", 0.4322, 0, 0.163], ["Ru", "4i", 0.2017, 0, 0.3105], ["Si", "4i", 0.1549, 0, 0.5961], ["C", "2a", 0, 0, 0]], "relaxed_in": "r²SCAN", "starting_structure": "a calculated one from the Alexandria database"}, "values": {"plasma_frequency_eV": 3.57, "rms_fermi_velocity_1e5_m_per_s": 4.79, "resistivity_times_mean_free_path_1e-16_ohm_m2": 20.2, "lowest_plasma_frequency_eV": 2.02, "highest_plasma_frequency_eV": 4.3, "resistivity_times_mean_free_path_along_best_axis_1e-16_ohm_m2": 13.9, "resistivity_times_mean_free_path_along_worst_axis_1e-16_ohm_m2": 56.9}, "ground_state": {"method": "r²SCAN", "program": "dft", "energy_above_hull_meV_per_atom": 24, "magnetic_order": "none"}, "notes_on_the_results": {"notes": ["The plasma frequency is 4.30 eV along b, 3.95 at 7° from the normal to the bc plane and 2.02 at 7° from c, with a root mean square of 3.57. On their own k-mesh, these sums have 0.37 states per eV and atom at the Fermi level.", "The resistivity times λ is 13.9 × 10⁻¹⁶ Ω m² along b, 16.9 at 9° from the normal to the bc plane and 56.9 at 9° from c, with a harmonic mean of 20.2."]}, "run_times": {"this_property": ["r²SCAN single point with band energies, 5 runs (7 atoms, 360 k-points): from 9 s (bands at 163 k-points) to 12 s (bands at 1,224 k-points) on 16 vCPUs (AMD EPYC), summing to 51 s.", "BoltzTraP2, band interpolation and Boltzmann transport, 3 runs (7 atoms, 3 bands): from 4 s (163 irreducible k-points) to 8 s (1,224 irreducible k-points) on 4 vCPUs (Intel Xeon), summing to 16 s.", "Together these used 15 vCPU-minutes."]}}